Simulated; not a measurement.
{"formula": "BaSr7Mo8O24", "space_group": "P2", "property": "altermagnetism and spin splitting", "method": {"name": "r²SCAN+U (U = 2.7 eV on Mo)", "program": "dft", "known_error": "Its classing of a given order agreed with a second analysis for all 137 antiferromagnets in our tests, and r²SCAN overstated the largest splitting by 40% in the one metal that we set against photoemission (Yang et al., arXiv:2405.12575)."}, "notes": ["These values belong to the calculated collinear order, which may well not be the real one, and another order would have others.", "In the calculated order, spins are parallel out to 3.96 Å, and opposed in all of the Mo1–Mo2 pairs at 4.01 Å and in all of the Mo3–Mo4 pairs at 4.02 Å. An element's sites are numbered as they come in the structure. The real crystal's pattern can be another.", "But for a few atoms, the crystal's cell is nearly 8 copies of a smaller one. The smaller cell's bands and phonon branches are folded into this one's zone, so a gap may be direct, or a state or mode lie at Γ, only by that folding.", "The remaining notes are on the crystal's structure and ground state.", "The gap in r²SCAN+U may be too narrow, but a U on Mo or W can also open a gap in a crystal that is really a metal.", "r²SCAN+U can choose the wrong magnetic order, or give one to a crystal that really has none.", "With a U, an order of the d orbitals can distort a crystal far more than it really does."], "values": {"is_altermagnet": true, "largest_spin_moment_within_a_sphere_μB": 1.03, "wave_type": "d", "mean_splitting_in_the_top_1_eV_of_filled_states_eV": 0.01, "mean_splitting_in_the_bottom_1_eV_of_empty_states_eV": 0.003, "largest_splitting_in_those_filled_states_eV": 0.05, "is_clearly_below_other_sorts_of_order": null, "best_other_order_less_best_altermagnet_meV_per_magnetic_atom": 3.2}, "structure": {"cell": {"a": 7.892, "b": 8.129, "c": 8.077, "beta": 90.08}, "sites": [["Ba", "1a", 0, 0, 0], ["Sr", "1a", 0, 0.4987, 0], ["Sr", "1b", 0, 0.0047, 0.5], ["Sr", "1b", 0, 0.5002, 0.5], ["Sr", "1c", 0.5, 0.0134, 0], ["Sr", "1c", 0.5, 0.5113, 0], ["Sr", "1d", 0.5, 0.0168, 0.5], ["Sr", "1d", 0.5, 0.5193, 0.5], ["Mo", "2e", 0.2509, 0.2588, 0.2514], ["Mo", "2e", 0.2508, 0.2588, 0.7483], ["Mo", "2e", 0.251, 0.7567, 0.2511], ["Mo", "2e", 0.251, 0.7567, 0.7489], ["O", "2e", 0.0004, 0.2543, 0.7747], ["O", "2e", 0.0001, 0.7688, 0.7171], ["O", "2e", 0.22, 0.2345, 0.4953], ["O", "2e", 0.2208, 0.7302, 0.9948], ["O", "2e", 0.2404, 0.5125, 0.2746], ["O", "2e", 0.2409, 0.5036, 0.7248], ["O", "2e", 0.2654, 0.003, 0.2322], ["O", "2e", 0.2652, 0.013, 0.7682], ["O", "2e", 0.279, 0.2806, 0.005], ["O", "2e", 0.2851, 0.7793, 0.5051], ["O", "2e", 0.4996, 0.2688, 0.2814], ["O", "2e", 0.4999, 0.744, 0.2191]], "relaxed_in": "r²SCAN+U (U = 2.7 eV on Mo)", "starting_structure": "a guess, made by putting other elements into another crystal's structure, and relaxing or resizing it with learned potentials"}, "ground_state": {"method": "r²SCAN+U", "program": "dft", "energy_above_hull_meV_per_atom": 3, "magnetic_order": "antiferromagnetic"}, "notes_on_the_results": {"notes": ["It is an altermagnet, of d-wave type. No translation or inversion takes one spin's atoms to the other's, but a twofold rotation does. So the two spins' bands are split, with a sign that changes across two surfaces through Γ. Of the orders that were searched, the best that isn't an altermagnet lies 3.2 meV per Mo higher. That compares the best order of each sort on the structure and k-points of the search's rougher runs, and so leaves out what each gains by relaxing. An order that alternates from cell to cell is no altermagnet. For each of the 7 distinct ways to double the cell, the one that is most like this order was also run, with no atom moved from this order's own relaxed structure. The lowest of those, which alternates across the (001) planes, lies 26 meV per Mo higher. The energy that is given for the best other order counts the lowest of the doubled cells too.", "The splittings leave out spin–orbit coupling, and are between each band and the same band of the other spin at its k-point. A mean splitting is over a mesh of 251 k-points that is skewed to keep off the planes where symmetry allows no splitting. The largest splitting found in the top 1 eV of the filled states is 0.050 eV, between −0.44 and −0.39 eV from the valence top, at a point near k = (0.02, 0.37, 0.45). Bands are paired in order of energy, which understates a splitting where they cross. Here k is in the reciprocal axes of the conventional cell.", "Its class and wave type belong to the distorted crystal, and can be others in space group Pm-3m, with which the relaxation began.", "The remaining notes are on the crystal's structure and ground state.", "The crystal's structure is within 0.1 Å of space group Pmm2.", "The crystal's relaxation began in space group Pm-3m with 40 atoms in the primitive cell, and didn't keep that symmetry."]}, "run_times": {"this_property": ["r²SCAN+U single point with band energies (40 atoms, 90 k-points, bands at 125 k-points, spin-polarised): 7.2 min on 16 vCPUs (Intel Xeon).", "r²SCAN+U single point, 8 runs (spin-polarised): from 2.2 min (40 atoms, 64 k-points) to 9.2 min (80 atoms, 32 k-points) on 16 vCPUs (Intel Xeon), summing to 32 min.", "Together these used 11 vCPU-hours."]}}